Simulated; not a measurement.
{"formula": "YMn2Si2", "space_group": "I4/mmm", "property": "shifts of the vibrations at Γ with pressure", "method": {"name": "harmonic modes at Γ, from force constants by displacements in r²SCAN, in cells with 2% less and more volume, with the shape and atoms relaxed, in the same magnetic order", "program": "The DFT code, with our own scripts for the modes and their slopes", "known_error": "In our only test on a metal, Sb, the slope was nearly twice the measured one, while in 14 insulators without moments, half of 62 measured slopes, all under 10 cm⁻¹ per GPa, were met within 0.4."}, "notes": ["A Grüneisen parameter is −d ln ν/d ln V, and a slope is that times the frequency over the bulk modulus, both at zero pressure and 0 K.", "In our tests on 20 non-magnetic metals in r²SCAN, 1.5 times the k-points along each axis changed the highest line's Grüneisen parameter by 3% or less in 18, and by 10 and 14% in the other two.", "In our tests, two codes' Grüneisen parameters differed by up to 0.15 for lines above 170 cm⁻¹, and mostly by up to 0.4 for those from 90 to 150, and none under 90 was compared.", "The k-points can move a metal's low modes far: in our tests a denser mesh raised one by half in one metal, and made a large imaginary one real in another.", "The remaining notes are on the crystal's structure and ground state.", "r²SCAN can give a metal moments that are too large, or that the real one lacks, and can choose the wrong order."], "caution": "Some of these results are doubtful; see the notes after them.", "values": {"highest_mode_slope_cm-1_per_GPa": 4.4, "highest_mode_gruneisen_parameter": 1.5, "least_gruneisen_parameter_of_modes_from_50_cm-1": 1.18, "modes": [{"frequency_cm-1": 178, "symmetry": "A2u", "allowed_in": "infrared", "gruneisen_parameter": 1.71, "slope_cm-1_per_GPa": 2.4, "kinetic_energy_and_motion": "Y 65%, Mn 26%"}, {"frequency_cm-1": 180, "symmetry": "Eu", "allowed_in": "infrared", "gruneisen_parameter": 1.77, "slope_cm-1_per_GPa": 2.5, "kinetic_energy_and_motion": "Y 62%, Mn 35%"}, {"frequency_cm-1": 222, "symmetry": "Eg", "allowed_in": "Raman", "gruneisen_parameter": 1.18, "slope_cm-1_per_GPa": 2.0, "kinetic_energy_and_motion": "Mn 70%, Si 30%"}, {"frequency_cm-1": 241, "symmetry": "B1g", "allowed_in": "Raman", "gruneisen_parameter": 1.48, "slope_cm-1_per_GPa": 2.8, "kinetic_energy_and_motion": "Mn 100%"}, {"frequency_cm-1": 351, "symmetry": "A2u", "allowed_in": "infrared", "gruneisen_parameter": 1.62, "slope_cm-1_per_GPa": 4.5, "kinetic_energy_and_motion": "Si 69%, Mn 31%; stretches Mn–Si"}, {"frequency_cm-1": 361, "symmetry": "Eu", "allowed_in": "infrared", "gruneisen_parameter": 1.51, "slope_cm-1_per_GPa": 4.3, "kinetic_energy_and_motion": "Si 75%, Mn 22%; stretches Mn–Si"}, {"frequency_cm-1": 373, "symmetry": "A1g", "allowed_in": "Raman", "gruneisen_parameter": 2.33, "slope_cm-1_per_GPa": 6.8, "kinetic_energy_and_motion": "Si 100%; stretches Si–Si and Mn–Si"}, {"frequency_cm-1": 374, "symmetry": "Eg", "allowed_in": "Raman", "gruneisen_parameter": 1.5, "slope_cm-1_per_GPa": 4.4, "kinetic_energy_and_motion": "Si 70%, Mn 30%; stretches Mn–Si"}], "bulk_modulus_GPa": 128, "percent_change_of_axes_for_1_percent_of_volume": {"a": 0.32, "c": 0.37}}, "structure": {"cell": {"a": 3.882, "c": 10.486}, "sites": [["Y", "2a", 0, 0, 0], ["Mn", "4d", 0, 0.5, 0.25], ["Si", "4e", 0, 0, 0.3821]], "relaxed_in": "r²SCAN", "starting_structure": "a calculated one from the Materials Project"}, "ground_state": {"method": "r²SCAN", "program": "dft", "energy_above_hull_meV_per_atom": 0, "magnetic_order": "antiferromagnetic"}, "notes_on_the_results": {"notes": ["If it's really a metal, free electrons largely hide the infrared lines.", "A separate calculation of its harmonic spectrum, by frozen waves, found no imaginary mode at its own wavevectors."]}, "run_times": {"this_property": ["r²SCAN relaxation in a fixed cell, 5 runs (10 atoms, 588 k-points, spin-polarised): from 13 s (2 steps) to 22 s (3 steps) on 16 vCPUs, summing to 90 s.", "r²SCAN finite-difference Γ-point phonons with their ground state, 3 runs (10 atoms, 588 k-points, spin-polarised): 4.3 to 5.3 min each on 16 vCPUs (AMD EPYC), summing to 15 min.", "Together these used 4.3 vCPU-hours."]}}